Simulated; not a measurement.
{"formula": "TbScO3", "space_group": "Pnma", "property": "the gap and the moments in HISS, a hybrid with two range separations", "method": {"name": "a middle-range hybrid, starting from the crystal as relaxed in r²SCAN", "program": "dft", "run_in": "HISS", "in_general": "HISS has exact exchange only at middle range (Lucero et al., 2012). Spin–orbit coupling and zero-point motion are left out. Allowing for those, in our tests it usually beat HSE06 in main-group semiconductors above 1.5 eV (tetrahedral ones mostly within 0.3), copper and silver halides, and wide-gap ionic crystals, though there it stays too narrow. Narrower gaps were too wide, and transition-metal oxides' by up to 3 eV. The DFT code gives the levels and the moments, and our own scripts find the band edges among them.", "caveats": ["The 4f electrons of Tb are held in the core, so these bands lack their levels, some of which may really lie inside a gap.", "The authors of HISS fitted its three parameters partly to the band gaps of a small set of solids, and this crystal may have been among them.", "Our PAW files hold the 4f electrons of Tb in the core, as those of a trivalent ion, so its 4f moments and levels are left out unless a method treats that shell by name."]}, "notes": ["The DFT code calculated the crystal as relaxed in r²SCAN, with no atom moved, in HISS, which has exact exchange only at middle range, on PBE: at most 36%, where two electrons are 0.8 Å apart, and none where they meet or are far apart.", "The 4f electrons of Tb are held in the core, so these bands lack their levels, some of which may really lie inside a gap."], "structure": {"cell": {"a": 5.726, "b": 7.915, "c": 5.434}, "sites": [["Tb", "4c", 0.063, 0.25, 0.4802], ["Sc", "4a", 0, 0, 0], ["O", "4c", 0.4464, 0.25, 0.627], ["O", "8d", 0.1945, 0.5664, 0.6919]], "relaxed_in": "r²SCAN", "starting_structure": "a measured one from the Crystallography Open Database"}, "values": {"band_gap_by_HISS_in_eV": 7.28, "excess_of_the_least_direct_gap_over_the_band_gap_by_HISS_in_eV": 0}, "notes_on_the_results": {"notes": ["Band gap (HISS): 7.28 eV, direct, at Γ. r²SCAN's own gap is 5.07 eV, and direct."]}, "run_times": {"this_calculation": ["HISS single point with band energies (20 atoms, 24 k-points, bands at 4 k-points): 1.9 min on 16 vCPUs (Intel Xeon)."]}}